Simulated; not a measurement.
{"formula": "Tl4Ag6S5", "space_group": "P31m", "property": "Bader charges", "method": {"name": "r²SCAN+rVV10, with Bader's analysis of the density", "program": "our DFT code", "known_error": "In our tests on over 100 crystals, our DFT code's and VASP's mean charges of an element differed by 0.01 e in the median, and by about 0.3 e at most, in perchlorates, where our DFT code's match a calculation with all the electrons."}, "notes": ["Sites are numbered by element in the order of the structure's list, and are given only where an element's atoms differ by 0.05 e or more.", "A Bader charge is not an oxidation state: in a salt it's usually smaller, and in an alloy it also counts how the atoms share the space.", "Our own script averages the atoms' charges, and gives any maximum of the density on a bond between two like atoms of a non-metal or metalloid to those atoms.", "The values leave out spin–orbit coupling.", "The remaining notes are on the crystal's structure and ground state.", "r²SCAN+rVV10 puts Cu's and Ag's filled d levels too high, so such a compound's gap is typically 0.6 to 1.1 eV too narrow, and can close."], "caution": "The crystal's structure or ground state is in some doubt; see the notes after the results.", "values": {"mean_charges_e": {"Tl": 0.55, "Ag": 0.28, "S": -0.77}, "charges_of_unlike_sites_e": {"S1": -0.72, "S2": -0.8}, "mean_basin_volumes_Å3": {"Tl": 29.3, "Ag": 21.3, "S": 24.4}}, "structure": {"cell": {"a": 9.786, "c": 4.425}, "sites": [["Tl", "1a", 0, 0, 0], ["Tl", "3c", 0.3811, 0, 0.5214], ["Ag", "6d", 0.1689, 0.7144, 1.0667], ["S", "2b", "1/3", "2/3", 0.7403], ["S", "3c", 0.7498, 0, 0.4071]], "relaxed_in": "r²SCAN+rVV10", "starting_structure": "a calculated one, made by putting other elements into a structure from the Materials Project or the Crystallography Open Database and relaxing it with the learned potential PET-OMat"}, "ground_state": {"method": "r²SCAN+rVV10", "program": "our DFT code", "energy_above_hull_meV_per_atom": 70, "magnetic_order": "none"}, "notes_on_the_results": {"notes": ["The remaining notes are on the crystal's structure and ground state.", "The crystal's relaxation moved far from the starting structure."]}, "run_times": {"this_property": ["Our DFT code, r²SCAN+rVV10 single point with Bader charges (15 atoms, 144 k-points): 65 s on 4 vCPUs (Intel Xeon)."]}}